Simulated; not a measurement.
{"formula": "BiNF3", "space_group": "C2/c", "property": "band gap under pressure", "method": {"name": "r²SCAN, from cells of slightly less and more volume with the shape and atoms relaxed, at 0 K", "program": "dft", "known_error": "In our tests of r²SCAN on nine mostly stiff crystals without moments, the gap's dE/d ln V was on average 1.0 eV from the measured one and its dE/dP 7 meV per GPa, though a soft crystal's error per GPa can be many times that."}, "notes": ["The slopes leave out spin–orbit coupling, which can change them.", "The remaining notes are on the crystal's structure and ground state.", "Without spin–orbit coupling, the gap in r²SCAN of a compound of Pb, Bi or Po can be far wider than the real one, as it is in PbTe and Bi₂Te₃.", "With spin–orbit coupling a gap in r²SCAN is usually too narrow, so it needn't be nearer the real one than the gap without."], "caution": "Some of these results are doubtful; see the notes after them.", "structure": {"cell": {"a": 12.128, "b": 11.045, "c": 5.247, "beta": 103.87}, "sites": [["Bi", "8f", 0.1541, 0.1196, 0.5312], ["N", "4e", 0, 0.5629, 0.25], ["N", "4e", 0, 0.6618, 0.25], ["F", "8f", 0.0755, 0.082, 0.0987], ["F", "8f", 0.182, 0.2842, 0.2948], ["F", "8f", 0.2591, -0.0016, 0.8882]], "relaxed_in": "r²SCAN", "starting_structure": "a calculated one from the Alexandria database"}, "values": {"gap_slope_with_pressure_meV_per_GPa": null, "gap_slope_with_log_volume_eV": 2.15, "least_direct_gap_slope_with_log_volume_eV": 2.63, "hydrostatic_bulk_modulus_GPa": null}, "ground_state": {"method": "r²SCAN", "program": "dft", "energy_above_hull_meV_per_atom": 104, "band_gap_eV": 5.65, "band_gap_with_spin_orbit_eV": 4.96, "magnetic_order": "none"}, "notes_on_the_results": {"notes": ["With 2% less and more volume (steps of 0.02 in ln V), and the shape and atoms relaxed, the pressure changes by +0.24 and −0.21 GPa, which is a bulk modulus of 11.3 GPa. Each 1% of volume changes a by 0.51%, b by −0.21% and c by 0.88%, and the angles too. Since layers, chains and molecules are too easily squeezed without dispersion forces, that modulus can't be trusted, and nor can a slope per GPa, so neither counts as a result.", "The r²SCAN gap changes by −45 meV when squeezed and by +41 meV when stretched, so dE/d ln V is 2.15 eV and dE/dP is −189.5 meV per GPa.", "The least direct gap changes by −57 meV when squeezed and by +48 meV when stretched, so its dE/d ln V is 2.63 eV and its dE/dP is −232.1 meV per GPa.", "Its elastic constants didn't settle whether the structure is mechanically stable, and these results are for it with its symmetry kept.", "The remaining notes are on the crystal's structure and ground state.", "The crystal's relaxation moved far from the starting structure."]}, "run_times": {"this_property": ["r²SCAN relaxation in a fixed cell, 7 runs (20 atoms, 120 k-points): from 13 s (1 step) to 34 s (6 steps) on 16 vCPUs (AMD EPYC), summing to 2.8 min.", "r²SCAN single point with band energies, 3 runs (20 atoms, 30 k-points): from 8 s (bands at 63 k-points) to 11 s (bands at 51 k-points) on 16 vCPUs (AMD EPYC), summing to 29 s.", "Together these used 53 vCPU-minutes."]}}